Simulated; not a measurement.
{"material": "amorphous SiO₂/largely crystalline HfO₂ with an oxide layer of 75% Ag and 25% Mo", "family": "dipole layers between amorphous silica and largely crystalline hafnia", "design": {"dopant": "Mo", "codopant": "Ag", "share": 75}, "added_cations_1e14_per_cm2": {"Ag": 5.44, "Mo": 1.81}, "method": "Learned potentials made this structure. NEP89 quenched the two films, and PET-MAD relaxed them, and then, with every mass set to 25 u, melted the middle of the stack at 5000 K, held it at 3200 K for 4.5 ps, cooled it to 1400 K in 9 ps and then to 100 K, and relaxed it. r²SCAN at 500 eV (PAW, Γ point, dipole correction) then relaxed it for up to 12 steps, towards 0.12 eV/Å. Atoms tagged 0 stayed where the potentials put them, and those tagged 2 moved as one body. The undoped stacks' and crystalline oxides' values were calculated beforehand in the DFT code, with the same PAW files. A threshold shift is the vacuum step of a blank, which is the same stack with a layer of HfO₂, less this stack's.", "check_against_measurements": "This method missed its check: for six elements, differences between mean shifts were 0.32 V off, where 0.25 was allowed and predicting no change gives 0.44. That supports a large change's direction, and not its size. The other quantities are unchecked. No measured shift was compared for Ag. No measured shift was compared for Mo.", "limits": "There is no silicon channel, gate metal or fixed charge, and the layer was put at the interface by hand. The potentials have no explicit long-range electrostatics. PET-MAD's energies favour large dipoles more than r²SCAN's do, so it probably exaggerates differences between layers. The slab's free faces can set its gap. The melt's height is fixed by an assumed volume for each oxide, which the added thickness mostly repeats.", "note": "This is one small glass. Its step scatters from glass to glass by 0.6 to 1.2 V, depending on the layer, so only the mean of many is a prediction. A state's shares are as the DFT code divides it among the atoms, and another division would give other shares.", "zero_of_the_shifts": "The blank only adds HfO₂ to HfO₂, which should shift nothing, yet its vacuum step lies 0.26 ± 0.05 V from that of the stack with no layer, for an unknown cause. So the zero of these shifts is unsure by about that much, and those from the blank were mostly more negative than the measured ones.", "threshold_shift_of_all_cells_V": {"mean": -0.892, "standard_error": 0.084, "cells": 124, "mean_from_the_stack_with_no_layer": -0.617}, "r2SCAN": {"vacuum_step_hafnia_less_silica_eV": 1.839, "slab_gap_eV": 0.785, "highest_filled_state_shares": {"O": 0.95, "Si": 0.0, "Hf": 0.05, "Ag": 0.0, "Mo": 0.0}, "lowest_empty_state_shares": {"O": 0.45, "Si": 0.16, "Hf": 0.0, "Ag": 0.39, "Mo": 0.0}, "threshold_shift_V": -3.129, "largest_force_left_eV_per_angstrom": 0.089, "dopants": {"Ag": {"effective_coordination_number": 3.05, "oxygen_bond_angstrom": 2.276, "share_of_its_oxygens_on_Si": 0.59, "share_of_its_oxygens_on_Hf": 0.29}, "Mo": {"effective_coordination_number": 4.01, "oxygen_bond_angstrom": 1.784, "share_of_its_oxygens_on_Si": 0.11, "share_of_its_oxygens_on_Hf": 0.56}}, "Si_O_Si_bridges": 44, "oxygens_on_one_Si": 7, "O_O_bonds": 0}, "structure_from_the_learned_potentials": {"cell_angstrom": [10.5, 10.5, 29.0], "elements": "O Si O Si O O O Si Si Si Si O O O O O O O Si O O O O O O O O Si Si O O O Si Si Si Si O O O O O Si O Si Si O O Si O O O Si Si Si O O Si O O O O O O O O O O Si Si O O Si O O O Hf Hf O O O O Hf Hf O O Hf O O O Hf Hf O Hf O O O O O O Hf Hf Hf O Hf Hf O O O O O O O O O Hf Hf Hf O O O O Hf Hf O O O Hf O O Hf O Hf Hf O Hf O O O O Hf O O O O O O Ag Ag O Ag O Mo O O Mo Ag O O Ag O Ag", "tags": "00011100100010000111001100100010110000110000111000011111110011111011111012211122112222122111112111222211121111111112222122222211112121212212222211111111111111111", "positions_angstrom": [[5.39, 8.342, 5.754], [2.246, 3.444, 5.838], [2.34, 6.485, 7.822], [3.789, 7.657, 10.926], [9.649, 5.073, 11.255], [7.859, 9.357, 13.215], [1.194, 2.421, 5.12], [0.856, 8.887, 6.336], [7.374, 3.847, 9.897], [4.861, 2.137, 6.452], [2.404, 6.354, 6.193], [0.125, 1.775, 7.445], [9.874, 9.526, 10.183], [1.341, 10.381, 5.899], [5.27, 7.155, 8.07], [6.27, 3.005, 6.464], [5.158, 4.375, 8.313], [3.943, 0.892, 10.87], [2.415, 0.93, 10.666], [4.999, 6.89, 17.73], [3.773, 2.955, 5.545], [7.704, 4.504, 8.348], [9.575, 0.92, 11.992], [7.917, 5.108, 13.351], [3.962, 6.274, 5.824], [1.108, 8.76, 7.934], [3.915, 6.066, 10.655], [6.443, 4.4, 7.317], [5.823, 9.786, 6.368], [7.312, 9.922, 5.779], [7.615, 0.29, 10.356], [1.628, 7.661, 5.598], [8.279, 5.637, 11.894], [8.109, 1.39, 11.456], [0.986, 2.712, 8.425], [5.941, 8.342, 8.925], [6.418, 5.698, 6.325], [5.719, 9.681, 7.996], [2.563, 8.198, 9.901], [3.526, 8.041, 12.425], [4.353, 1.982, 8.004], [0.433, 1.247, 5.942], [5.031, 0.62, 5.894], [8.786, 10.09, 6.332], [10.427, 10.104, 11.608], [5.102, 8.436, 10.289], [8.48, 0.432, 15.171], [1.553, 7.498, 8.836], [9.752, 8.802, 6.068], [9.444, 0.815, 5.48], [1.853, 4.984, 5.503], [3.258, 4.686, 11.23], [0.346, 5.096, 10.21], [9.01, 8.22, 13.167], [1.483, 0.074, 11.608], [3.78, 4.269, 12.654], [7.348, 0.143, 14.036], [6.097, 2.803, 9.935], [0.121, 3.906, 9.073], [8.699, 10.322, 7.947], [7.537, 8.376, 9.243], [7.145, 5.164, 10.811], [8.461, 7.246, 11.996], [0.411, 6.583, 9.514], [1.551, 1.728, 9.598], [2.088, 3.343, 7.437], [1.646, 4.847, 11.105], [8.438, 9.735, 9.428], [4.708, 3.097, 9.168], [8.367, 2.811, 10.705], [7.17, 1.327, 12.844], [5.295, 6.881, 6.468], [4.476, 2.497, 15.594], [7.69, 0.602, 23.876], [7.362, 9.352, 22.062], [4.967, 5.736, 19.587], [4.94, 9.705, 19.634], [5.884, 7.615, 20.157], [10.131, 0.606, 23.825], [4.833, 9.358, 21.866], [9.778, 1.353, 17.94], [7.563, 6.111, 15.039], [0.999, 4.102, 22.351], [2.439, 4.1, 23.878], [4.88, 7.606, 23.824], [8.836, 5.852, 23.451], [6.349, 0.583, 20.279], [7.69, 4.102, 23.88], [2.112, 2.352, 22.063], [8.059, 4.219, 17.723], [3.073, 7.411, 17.697], [0.965, 3.992, 20.275], [5.909, 2.329, 19.346], [6.061, 9.294, 18.022], [2.44, 0.601, 23.877], [8.965, 5.577, 16.377], [5.984, 10.281, 14.823], [0.485, 0.653, 20.104], [7.362, 2.353, 22.064], [3.584, 5.851, 23.452], [3.585, 9.35, 23.451], [6.249, 4.103, 22.352], [3.664, 8.608, 16.093], [7.377, 7.689, 18.674], [5.666, 8.633, 16.117], [2.112, 9.352, 22.063], [6.545, 4.677, 15.99], [8.39, 9.149, 19.547], [5.97, 7.265, 14.709], [5.807, 4.082, 20.326], [6.585, 2.75, 17.512], [4.427, 3.888, 18.282], [10.002, 4.228, 18.41], [7.669, 7.839, 16.633], [10.014, 2.588, 19.729], [0.998, 0.602, 22.352], [8.836, 2.352, 23.453], [10.131, 4.107, 23.821], [10.085, 2.359, 21.867], [7.041, 5.628, 18.695], [7.69, 7.602, 23.877], [1.0, 7.602, 22.349], [8.835, 9.352, 23.452], [2.44, 7.6, 23.875], [10.084, 9.361, 21.865], [10.083, 5.86, 21.866], [10.289, 9.224, 19.528], [9.187, 3.027, 15.894], [2.927, 5.978, 19.227], [9.926, 7.394, 16.725], [2.112, 5.85, 22.063], [0.731, 5.774, 19.275], [6.249, 7.602, 22.351], [3.217, 8.886, 18.954], [6.249, 0.601, 22.351], [0.842, 7.621, 20.197], [7.362, 5.851, 22.065], [10.131, 7.607, 23.822], [9.428, 6.974, 18.624], [3.585, 2.351, 23.453], [4.834, 2.357, 21.869], [4.88, 4.106, 23.824], [4.88, 0.603, 23.823], [4.833, 5.86, 21.867], [3.498, 3.492, 10.113], [8.101, 2.904, 19.486], [2.259, 10.201, 16.023], [4.052, 6.228, 13.879], [3.819, 5.144, 15.918], [3.505, 10.207, 8.748], [0.069, 9.159, 17.476], [4.893, 3.899, 16.517], [4.376, 1.02, 18.847], [0.823, 1.206, 15.54], [9.716, 1.426, 16.179], [4.986, 2.531, 13.283], [1.186, 6.548, 17.327], [10.387, 8.947, 12.71], [4.363, 9.833, 13.294], [9.268, 7.474, 14.566], [2.374, 1.044, 19.284]]}, "structure_after_r2SCAN": {"cell_angstrom": [10.5, 10.5, 29.0], "elements": "O Si O Si O O O Si Si Si Si O O O O O O O Si O O O O O O O O Si Si O O O Si Si Si Si O O O O O Si O Si Si O O Si O O O Si Si Si O O Si O O O O O O O O O O Si Si O O Si O O O Hf Hf O O O O Hf Hf O O Hf O O O Hf Hf O Hf O O O O O O Hf Hf Hf O Hf Hf O O O O O O O O O Hf Hf Hf O O O O Hf Hf O O O Hf O O Hf O Hf Hf O Hf O O O O Hf O O O O O O Ag Ag O Ag O Mo O O Mo Ag O O Ag O Ag", "tags": "00011100100010000111001100100010110000110000111000011111110011111011111012211122112222122111112111222211121111111112222122222211112121212212222211111111111111111", "positions_angstrom": [[5.39, 8.342, 5.754], [2.246, 3.444, 5.838], [2.34, 6.485, 7.822], [3.772, 7.661, 10.93], [9.573, 5.114, 11.2], [7.698, 9.414, 13.07], [1.194, 2.421, 5.12], [0.856, 8.887, 6.336], [7.332, 3.873, 9.903], [4.861, 2.137, 6.452], [2.404, 6.354, 6.193], [0.125, 1.775, 7.445], [9.874, 9.546, 10.172], [1.341, 10.381, 5.899], [5.27, 7.155, 8.07], [6.27, 3.005, 6.464], [5.158, 4.375, 8.313], [3.909, 0.994, 10.84], [2.372, 1.023, 10.732], [4.548, 7.129, 17.452], [3.773, 2.955, 5.545], [7.704, 4.504, 8.348], [9.568, 0.99, 11.923], [7.798, 5.219, 13.27], [3.962, 6.274, 5.824], [1.108, 8.76, 7.934], [3.897, 6.071, 10.668], [6.443, 4.4, 7.317], [5.823, 9.786, 6.368], [7.312, 9.922, 5.779], [7.601, 0.322, 10.319], [1.628, 7.661, 5.598], [8.206, 5.723, 11.831], [8.067, 1.425, 11.448], [0.986, 2.712, 8.425], [5.941, 8.342, 8.925], [6.418, 5.698, 6.325], [5.719, 9.681, 7.996], [2.578, 8.198, 9.869], [3.412, 8.081, 12.391], [4.353, 1.982, 8.004], [0.433, 1.247, 5.942], [5.031, 0.62, 5.894], [8.786, 10.09, 6.332], [10.39, 10.146, 11.61], [5.093, 8.429, 10.285], [8.368, 0.431, 15.055], [1.553, 7.498, 8.836], [9.752, 8.802, 6.068], [9.444, 0.815, 5.48], [1.853, 4.984, 5.503], [3.211, 4.686, 11.209], [0.303, 5.114, 10.204], [8.862, 8.297, 13.094], [1.466, 0.085, 11.613], [3.75, 4.171, 12.578], [7.191, 0.174, 13.957], [6.046, 2.834, 9.956], [0.121, 3.906, 9.073], [8.699, 10.322, 7.947], [7.535, 8.386, 9.22], [7.083, 5.227, 10.741], [8.422, 7.328, 11.865], [0.393, 6.592, 9.482], [1.513, 1.712, 9.592], [2.088, 3.343, 7.437], [1.601, 4.889, 11.105], [8.432, 9.749, 9.437], [4.673, 3.108, 9.172], [8.33, 2.841, 10.679], [7.119, 1.376, 12.782], [5.295, 6.881, 6.468], [4.113, 2.317, 15.68], [7.428, 0.788, 23.693], [7.1, 9.538, 21.879], [4.666, 5.938, 19.377], [4.709, 9.864, 19.49], [5.616, 7.792, 19.95], [9.868, 0.792, 23.642], [4.571, 9.544, 21.683], [9.562, 1.426, 17.823], [7.28, 6.196, 14.942], [0.737, 4.287, 22.168], [2.177, 4.286, 23.694], [4.618, 7.792, 23.641], [8.573, 6.038, 23.268], [6.106, 0.73, 20.107], [7.428, 4.287, 23.697], [1.85, 2.537, 21.88], [7.771, 4.356, 17.574], [2.631, 7.755, 17.593], [0.716, 4.147, 20.094], [5.663, 2.493, 19.271], [5.843, 9.426, 17.886], [2.178, 0.786, 23.694], [8.693, 5.67, 16.243], [5.812, 10.351, 14.718], [0.299, 0.865, 19.957], [7.1, 2.539, 21.881], [3.322, 6.037, 23.269], [3.323, 9.536, 23.268], [5.987, 4.289, 22.169], [3.324, 8.9, 15.957], [7.19, 7.867, 18.556], [5.326, 8.63, 16.083], [1.85, 9.538, 21.88], [6.242, 4.725, 15.786], [8.234, 9.353, 19.318], [5.732, 7.395, 14.562], [5.523, 4.296, 20.127], [6.246, 2.906, 17.385], [4.09, 4.133, 18.068], [9.712, 4.356, 18.261], [7.41, 7.917, 16.513], [9.747, 2.748, 19.567], [0.736, 0.788, 22.169], [8.574, 2.538, 23.27], [9.868, 4.293, 23.638], [9.822, 2.545, 21.684], [6.688, 5.818, 18.432], [7.428, 7.787, 23.694], [0.738, 7.788, 22.166], [8.573, 9.537, 23.269], [2.177, 7.786, 23.692], [9.822, 9.547, 21.682], [9.821, 6.046, 21.683], [10.128, 9.46, 19.38], [8.82, 3.098, 15.813], [2.644, 6.242, 19.062], [9.669, 7.493, 16.608], [1.85, 6.036, 21.88], [0.451, 5.926, 19.144], [5.987, 7.788, 22.168], [2.924, 9.185, 18.864], [5.987, 0.787, 22.168], [0.603, 7.805, 20.0], [7.1, 6.037, 21.882], [9.869, 7.793, 23.639], [9.152, 7.033, 18.49], [3.323, 2.537, 23.27], [4.572, 2.543, 21.686], [4.618, 4.292, 23.641], [4.618, 0.789, 23.64], [4.571, 6.046, 21.684], [3.406, 3.556, 10.008], [7.815, 3.027, 19.304], [2.648, 11.082, 16.203], [3.674, 6.386, 13.892], [3.601, 4.991, 15.532], [3.541, 10.192, 8.835], [-0.011, 9.192, 17.361], [4.626, 3.869, 16.383], [4.156, 1.208, 18.658], [0.627, 1.509, 15.447], [9.509, 1.547, 16.062], [4.275, 2.256, 13.459], [0.908, 6.622, 17.16], [10.28, 9.013, 12.722], [3.95, 9.853, 13.547], [9.053, 7.549, 14.484], [2.167, 1.339, 19.117]]}, "run_times": ["melt and quench of 2 cells with the learned potential PET-MAD, 64 runs (161 atoms): 1,907 to 6,423 s each on 4 vCPUs (AMD EPYC, Intel Xeon).", "r²SCAN relaxation, 124 runs (161 atoms): 119 to 1,151 s each on 16 vCPUs (AMD EPYC, Intel Xeon).", "HSE06 single point, 4 runs (161 atoms): 482 to 932 s each on 16 vCPUs (AMD EPYC, Intel Xeon)."]}